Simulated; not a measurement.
{"material": "amorphous Ta₃₆Ti₂₉Nb₂₈Te₇ oxide", "family": "optical oxide films and glasses", "design": {"base": "Ta", "second": "Ti", "second_percent": 29, "third": "Nb", "third_percent": 28, "fourth": "Te", "fourth_percent": 7}, "nominal_atomic_percent": {"Nb": 8.43, "O": 69.88, "Ta": 10.84, "Te": 2.11, "Ti": 8.73}, "method": "One cell of this glass, which learned potentials quenched from the melt and DFT then relaxed. One cell's values scatter about the glass's. Springs kept the hot anions from pairing. So fast a quench leaves more disorder than a real glass has, and the composition may really crystallise or unmix. VASP then calculated the cells in r²SCAN+rVV10 at one k-point, without spin. A cell counts as relaxed if no force is over 0.15 eV/Å. A learned potential proposes how the ions follow a strain or a field, and directions in which it slides are pinned. That can leave one cell's modulus a fifth too high. The moduli are Voigt's averages, an upper bound. Neighbours are counted within 1.32 times the cation's usual distance to its three nearest anions, and their means are over the cations. The mean bond length averages each kind of bond's median. The formation energy is from the elements' crystals and molecules, whose runs had their own cutoff and k-meshes, with no correction. The electrons' responses are plain r²SCAN's. The spectrum is of independent electrons on a finer mesh, with the empty bands raised by HSE06's shift. Tauc's line is fitted where α is 30,000 to 200,000 per cm, and no gap is given where it ends well below the cells' lowest transitions. The index is at 633 nm, from ε∞ in a finite field, with that spectrum's dispersion.", "check_against_measurements": {"summary": "Against measurements on dense films and bulk glasses of oxides and oxynitrides, this method's mean error, and its root-mean-square error in a change, were: density 1% low and 5% (45 cases); Young's modulus 18% low and 21% (29 cases); index 1% high and 3% (34 cases); dielectric constant κ 3% low and 37% (76 cases); Tauc gap 13% low and 23% (31 cases, and 1 with no value). Over amorphous materials of all sorts, they were 1% high and 2% for 50 bond lengths, and 1% high and 13% for 53 coordination numbers. No formation energy or thermal conductivity was compared.", "properties": {"density": {"bar": "met", "least_change_taken_as_resolved": "12%"}, "Young's modulus": {"bar": "missed, with an error in a change of 21% (23% among films), against a bar of 11% and 64% for predicting no change", "least_change_taken_as_resolved": "26%"}, "refractive index": {"bar": "missed, with an error in a change of 4.1% among films, against a bar of 3.5% and 19% for predicting no change", "least_change_taken_as_resolved": "7%"}, "dielectric constant κ": {"bar": "missed, with an error in a change of 37% (45% among films), against a bar of 15% and 90% for predicting no change", "least_change_taken_as_resolved": "57%"}, "Tauc gap": {"bar": "missed, with an error in a change of 23%, against a bar of 9% and 39% for predicting no change", "least_change_taken_as_resolved": "26%"}, "mean bond length": {"bar": "missed, with an error in a change of 2.7% among films, against a bar of 2% and 22% for predicting no change", "least_change_taken_as_resolved": "4%"}, "mean coordination number": {"bar": "missed, with an error in a change of 13% (15% among films), against a bar of 10% and 69% for predicting no change", "least_change_taken_as_resolved": "17%"}}}, "atoms_in_the_cell": {"Nb": 8, "O": 69, "Ta": 10, "Te": 3, "Ti": 9}, "density_g_per_cm3": 5.482, "youngs_modulus_gpa": 86.203, "mean_coordination": 5.633, "mean_bond_length_angstrom": 1.973, "formation_energy_ev_per_atom": -2.865, "bulk_modulus_gpa": 51.91, "shear_modulus_gpa": 35.236, "failures": [], "structure_from_the_learned_potential": {"cubic_cell_side_angstrom": 11.145, "positions_angstrom": {"Nb": [[0.73, 5.096, 7.425], [4.892, 2.359, 8.238], [2.857, 0.671, 5.44], [1.146, 7.702, 0.05], [7.396, 10.843, 9.169], [1.351, 3.88, 4.354], [9.428, 6.548, 9.843], [4.565, 9.603, 0.088]], "O": [[9.1, 10.964, 8.377], [6.289, 3.359, 7.366], [6.674, 4.813, 4.06], [9.782, 2.706, 11.126], [10.139, 7.604, 3.833], [2.195, 5.822, 8.391], [4.196, 1.771, 9.891], [11.056, 6.372, 6.647], [0.935, 7.688, 1.911], [9.47, 1.246, 6.207], [2.312, 2.025, 1.2], [8.905, 5.815, 2.228], [3.67, 3.903, 0.272], [10.624, 5.063, 9.15], [1.804, 5.78, 0.12], [5.136, 2.317, 2.143], [2.917, 8.258, 10.921], [6.816, 9.251, 8.3], [0.008, 1.56, 3.038], [0.517, 9.618, 10.955], [11.072, 1.168, 9.37], [8.494, 6.165, 7.873], [8.535, 9.175, 2.2], [3.279, 10.141, 6.585], [10.858, 3.236, 5.045], [4.738, 5.486, 6.011], [6.606, 11.032, 2.405], [6.327, 0.88, 8.324], [2.45, 2.251, 4.534], [9.236, 8.288, 8.794], [3.901, 1.645, 6.873], [3.901, 4.056, 8.44], [6.284, 3.645, 10.035], [8.998, 10.025, 10.662], [9.029, 3.404, 3.352], [0.283, 10.195, 7.909], [0.05, 3.034, 7.671], [7.579, 7.273, 10.349], [7.249, 1.933, 4.513], [7.847, 3.039, 1.337], [8.488, 4.068, 6.352], [0.09, 3.759, 1.67], [9.999, 10.337, 4.17], [5.47, 7.551, 0.615], [3.949, 9.023, 1.957], [4.085, 7.655, 7.606], [7.29, 7.562, 3.985], [1.261, 0.958, 6.528], [8.648, 8.796, 5.967], [4.156, 9.897, 9.343], [1.71, 10.763, 4.219], [10.297, 6.737, 0.365], [6.434, 9.943, 10.952], [6.394, 7.339, 6.358], [0.374, 5.45, 3.629], [6.173, 5.711, 8.495], [2.502, 4.307, 2.812], [8.718, 2.96, 8.866], [8.212, 5.005, 10.25], [4.374, 6.071, 10.036], [4.153, 0.079, 0.728], [7.485, 1.013, 10.739], [0.196, 7.708, 9.457], [1.939, 4.6, 5.925], [4.585, 6.985, 3.586], [1.416, 3.505, 10.199], [9.254, 0.675, 1.684], [4.567, 0.429, 4.449], [6.262, 5.218, 1.203]], "Ta": [[6.306, 5.91, 10.522], [8.034, 10.551, 1.097], [10.852, 0.885, 7.481], [7.838, 7.942, 7.367], [10.51, 9.597, 9.462], [7.586, 4.609, 2.398], [5.962, 6.449, 4.732], [8.974, 2.759, 5.207], [10.858, 3.088, 9.611], [5.885, 1.218, 3.428]], "Te": [[3.967, 7.154, 1.769], [2.955, 9.072, 8.076], [0.242, 10.82, 3.0]], "Ti": [[9.888, 2.492, 1.897], [2.969, 4.91, 10.004], [4.443, 5.815, 7.722], [7.808, 2.817, 10.562], [1.863, 3.827, 1.202], [7.641, 4.339, 8.081], [8.841, 8.726, 4.053], [10.686, 6.503, 2.516], [3.986, 2.015, 0.59]]}}, "structure_relaxed_by_dft": {"cubic_cell_side_angstrom": 11.063, "positions_angstrom": {"Nb": [[0.625, 4.916, 7.031], [4.736, 2.584, 8.316], [3.24, 0.919, 5.424], [1.232, 8.09, 11.06], [6.914, 10.758, 8.971], [1.394, 4.056, 4.119], [9.787, 6.689, 9.362], [4.489, 9.35, 10.945]], "O": [[8.719, 10.866, 8.67], [6.145, 4.201, 7.883], [6.006, 3.968, 3.8], [9.553, 2.768, 0.354], [9.891, 7.176, 3.579], [1.568, 5.411, 8.573], [3.557, 1.657, 9.371], [10.619, 6.31, 7.174], [0.619, 8.173, 1.755], [9.881, 1.195, 6.31], [2.355, 1.642, 1.07], [9.089, 5.515, 1.649], [3.374, 3.763, 0.094], [9.884, 4.753, 9.233], [2.386, 6.369, 0.061], [4.937, 2.34, 1.743], [2.945, 8.621, 10.05], [6.747, 9.425, 7.596], [10.395, 1.433, 3.813], [0.714, 9.92, 10.684], [10.882, 1.061, 9.433], [8.329, 6.053, 7.965], [8.02, 9.023, 2.413], [3.89, 10.252, 6.262], [10.87, 3.722, 5.317], [4.376, 5.127, 6.013], [6.591, 0.249, 2.273], [6.242, 1.183, 8.19], [2.243, 2.465, 4.759], [9.095, 8.357, 8.418], [4.309, 2.034, 6.579], [3.711, 4.224, 8.306], [5.656, 2.629, 10.282], [9.179, 9.619, 10.953], [9.018, 3.649, 3.511], [0.128, 10.213, 7.696], [0.23, 3.052, 7.894], [8.251, 6.981, 10.477], [7.574, 1.759, 4.46], [7.512, 2.883, 1.724], [8.429, 3.656, 6.501], [0.29, 3.072, 2.29], [10.254, 9.839, 4.186], [5.407, 7.594, 0.635], [3.318, 8.493, 1.515], [3.901, 7.516, 7.46], [7.358, 6.129, 3.886], [1.994, 0.994, 7.006], [8.2, 8.311, 5.585], [4.678, 9.93, 8.977], [1.737, 10.932, 4.483], [10.842, 6.597, 0.03], [6.472, 9.671, 10.705], [6.285, 6.558, 6.301], [0.754, 5.527, 2.874], [6.239, 7.085, 8.734], [2.727, 4.008, 2.735], [8.511, 2.669, 9.13], [7.317, 4.573, 10.169], [4.633, 5.781, 9.811], [4.23, 11.012, 0.492], [7.486, 0.816, 10.772], [0.205, 8.043, 9.286], [1.797, 5.246, 5.54], [4.642, 6.846, 3.567], [0.932, 3.743, 10.639], [9.259, 0.552, 1.776], [4.66, 1.025, 4.148], [6.279, 5.416, 1.299]], "Ta": [[6.474, 6.232, 10.513], [7.942, 10.419, 1.104], [0.249, 1.023, 7.502], [7.562, 7.778, 7.262], [10.314, 9.853, 9.385], [7.627, 4.843, 2.533], [5.585, 5.638, 4.694], [9.15, 2.56, 5.196], [10.501, 2.997, 9.788], [6.063, 1.792, 3.153]], "Te": [[3.983, 6.714, 1.705], [3.274, 9.274, 7.796], [0.344, 10.957, 3.241]], "Ti": [[9.6, 2.387, 2.182], [2.846, 5.007, 9.916], [4.892, 5.88, 7.717], [7.408, 2.654, 10.796], [1.851, 3.311, 1.258], [7.932, 4.229, 8.201], [8.93, 8.566, 3.946], [10.668, 6.538, 2.05], [4.038, 1.869, 0.235]]}}, "run_times": ["melt and quench on the learned potential PET-MAD-S 1.6 (with VASP's single points, to correct its pressure), 6 runs (99 to 103 atoms): 4,501 to 12,977 s each on 4 vCPUs (AMD EPYC, Intel Xeon).", "r²SCAN+rVV10 relaxation in VASP, 6 runs (99 to 103 atoms): 997 to 5,837 s each on 16 vCPUs (AMD EPYC, Intel Xeon).", "r²SCAN response to a field in VASP, 4 runs (103 atoms): 1,398 to 3,985 s each on 16 vCPUs (AMD EPYC, Intel Xeon).", "r²SCAN+rVV10 force constants in VASP, 4 runs (103 atoms): 784 to 1,145 s each on 16 vCPUs (AMD EPYC, Intel Xeon).", "r²SCAN+rVV10 elastic constants in VASP, 6 runs (99 to 103 atoms): 1,402 to 1,668 s each on 16 vCPUs (AMD EPYC, Intel Xeon).", "HSE06 levels in VASP, 4 runs (103 atoms): 232 to 419 s each on 16 vCPUs (AMD EPYC, Intel Xeon).", "r²SCAN optical spectrum in VASP, 4 runs (103 atoms): 831 to 1,450 s each on 16 vCPUs (AMD EPYC)."]}